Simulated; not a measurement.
{"formula": "La3Rh3Ga8", "space_group": "C2/m", "property": "relaxed structure and formation energy", "method": {"name": "r²SCAN", "program": "dft", "known_error": "On alloys and other crystals with few anions or none in our tests, it missed measured formation enthalpies by 0.05 eV per atom and volumes by 1.5% on average. Its competing phases and elements may have used any of our builds. Put on one zero, their energies agreed within 0.13 meV per atom in nine of ten, but about one magnetic run in fifty ended in another state."}, "notes": ["A learned potential took the relaxation's first steps, and DFT finished it. No distortion of lower symmetry was looked for, except any that an order of spins or orbitals brings, so the crystal may be unstable against one.", "The hull is built from a list of measured and predicted phases of these elements, in the same method. Most of those were relaxed by a learned potential and then loosely by DFT, which in a few left the potential's cell as it was.", "In our tests the cohesive energies of 22 transition metals missed by 0.4 eV per atom on average, and a compound carries its elements' errors in proportion.", "The states at the Fermi level are averaged over about 0.1 eV.", "A label such as La1 counts that element's sites, in the structure's order.", "The formation energy is relative to double hcp La, fcc Rh and α-Ga.", "Our list of phases has no other structure of this formula, so none was compared."], "structure": {"cell": {"a": 16.06, "b": 4.467, "c": 8.839, "beta": 121.91}, "sites": [["La", "2a", 0, 0, 0], ["La", "4i", 0.2892, 0, 0.3102], ["Rh", "2c", 0, 0, 0.5], ["Rh", "4i", 0.3299, 0, 0.9957], ["Ga", "4i", 0.1298, 0, 0.4173], ["Ga", "4i", 0.143, 0, 0.8485], ["Ga", "4i", 0.3522, 0, 0.7328], ["Ga", "4i", 0.4887, 0, 0.3148]], "relaxed_in": "r²SCAN", "before_relaxation": {"source": "a calculated one from the Alexandria database", "space_group": "C2/m", "cell": {"a": 16.125, "b": 4.511, "c": 8.88, "beta": 122.02}, "sites": [["La", "2a", 0, 0, 0], ["La", "4i", 0.2892, 0, 0.3085], ["Rh", "2c", 0, 0, 0.5], ["Rh", "4i", 0.3301, 0, 0.9962], ["Ga", "4i", 0.1318, 0, 0.4197], ["Ga", "4i", 0.142, 0, 0.8467], ["Ga", "4i", 0.3507, 0, 0.7312], ["Ga", "4i", 0.4899, 0, 0.3139]]}}, "values": {"formation_energy_eV_per_atom": -0.758, "energy_above_hull_meV_per_atom": 77, "cohesive_energy_eV_per_atom": 4.39, "band_gap_eV": 0.0, "states_at_fermi_level_per_eV_per_atom": 0.33, "unenhanced_sommerfeld_coefficient_mJ_per_K2_per_mol_of_atoms": 0.77, "density_g_per_cm3": 7.92, "volume_Å3_per_atom": 19.23, "magnetic_order": "none", "dimensions_of_bonding": 3, "is_polar": false, "nearest_neighbours_Å": {"Rh–Ga": 2.53, "La–Ga": 3.03}, "neighbours": {"La1": "12 Ga (2 at 3.13, 6 at 3.21 and 4 at 3.65 Å), 4 Rh at 3.51 Å and 2 La at 3.95 Å", "La2": "11 Ga at 3.03 to 3.47 Å, 3 Rh (1 at 3.17 and 2 at 3.24 Å) and 1 La at 3.95 Å [2 more Rh at 3.64 Å]", "Rh1": "8 Ga (2 at 2.55, 2 at 2.70 and 4 at 2.72 Å) [distorted cube]", "Rh2": "5 Ga at 2.53 to 2.62 Å, 5 La (1 at 3.17, 2 at 3.24 and 2 at 3.51 Å) and 2 Rh at 3.43 Å", "Ga1": "1 Rh at 2.55 Å, 5 Ga (2 at 2.69, 2 at 2.96 and 1 at 3.16 Å) and 4 La (2 at 3.03, 1 at 3.13 and 1 at 3.16 Å)", "Ga2": "4 Rh (2 at 2.54, 1 at 2.56 and 1 at 2.70 Å), 2 Ga at 2.88 Å and 4 La (2 at 3.12, 1 at 3.21 and 1 at 3.47 Å)", "Ga3": "1 Rh at 2.53 Å, 4 Ga (2 at 2.69, 1 at 2.80 and 1 at 3.16 Å) and 5 La (2 at 3.06, 2 at 3.21 and 1 at 3.31 Å)", "Ga4": "3 Rh (1 at 2.62 and 2 at 2.72 Å), 6 Ga at 2.80 to 3.10 Å and 4 La (1 at 3.18, 1 at 3.35 and 2 at 3.65 Å)"}, "lowest_mixture_of_other_formulas": [{"formula": "LaRhGa3", "space_group": "Cmcm", "share_of_atoms": 0.536, "formation_energy_eV_per_atom": -0.82, "structure_is_from": "OQMD"}, {"formula": "La2Rh3Ga5", "space_group": "Ibam", "share_of_atoms": 0.357, "formation_energy_eV_per_atom": -0.862, "structure_is_from": "Alexandria"}, {"formula": "LaGa2", "space_group": "P6/mmm", "share_of_atoms": 0.107, "formation_energy_eV_per_atom": -0.819, "structure_is_from": "the Materials Project"}], "energy_above_that_mixture_meV_per_atom": 77}, "notes_on_the_results": {"notes": ["No lower state came from starting with parallel or opposed spins."]}, "run_times": {"relaxation_and_ground_state": ["The learned potential PET-MAD, first guess at the structure, which DFT may not use (14 atoms): 13 s on 4 vCPUs (Intel Xeon).", "r²SCAN single point, 3 runs (14 atoms): from 20 s (144 k-points, light settings) to 31 s (40 k-points, spin-polarised) on 4 vCPUs (Intel Xeon), summing to 78 s.", "r²SCAN single point, 10 runs: from 6 s (14 atoms, 135 k-points, spin-polarised, light settings) to 28 s (28 atoms, 72 k-points, spin-polarised, light settings) on 16 vCPUs, summing to 1.9 min.", "r²SCAN relaxation (14 atoms, 144 k-points, 6 steps): 9 s on 16 vCPUs (AMD EPYC).", "r²SCAN single point with band energies (14 atoms, 189 k-points, bands at 214 k-points): 38 s on 16 vCPUs (Intel Xeon).", "Together these used 49 vCPU-minutes."]}}